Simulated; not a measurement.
{"formula": "Sr2Mn3Sb2O2", "space_group": "I4/mmm", "property": "phonon spectrum", "method": {"name": "harmonic phonons by finite displacements in r²SCAN", "program": "The DFT code for the forces and phonopy 4.13 for the interpolation, with our own scripts for the force constants and sums", "known_error": "In our tests on crystals that r²SCAN makes magnetic metals, the highest optical frequency at Γ, without any longitudinal shift, was typically 4% from the measured one and at worst 19% (12 crystals), but it gave a stable ferromagnet (hcp Co) a large imaginary mode in two programs."}, "notes": ["The force constants are from frozen waves at 5 distinct wavevectors, on a superlattice that is at least 8 Å across.", "Its magnetic state has less symmetry than its space group, as has any distortion that comes with it, which can split modes, and where it makes two kinds of one named point, the softer is listed.", "The electrons are smeared by 0.15 eV, which weakens any anomaly that comes from the Fermi surface.", "On a superlattice under 10 Å across the displacements may be off by 5% or more, since it has few of the long waves on which they rest.", "The sums over the modes are given whether or not the crystal survives to each temperature, and leave out anharmonicity, thermal expansion, the electrons' part and the spins' part.", "The k-points can move a metal's low modes far: in our tests a denser mesh raised one by half in one metal, and made a large imaginary one real in another.", "An instability that the Fermi surface causes between the calculated wavevectors could be missed, as could a weak one to a uniform strain.", "The Debye temperature is that of a Debye spectrum with the same mean frequency, and can lie far from the usual one, which rests on the sound waves.", "The dispersion's lines are in the reciprocal axes of the conventional cell, and run from Γ up to the wave that doubles the primitive cell. A point with * is interpolated, which is least sure for the lowest branches, and can make a real mode imaginary. On a superlattice under 10 Å across, a low mode with * can be off by half or more, as one was in our test of HfVGe. The moments make some equivalent directions unlike. Each line is only one of those, and its indices don't say which.", "Wavevectors q are in the reciprocal axes of the conventional cell.", "The values leave out spin–orbit coupling.", "The remaining notes are on the crystal's structure and ground state.", "r²SCAN can give a metal moments that are too large, or that the real one lacks, and can choose the wrong order.", "r²SCAN's large moments on Mn made several metals' volumes over 5% too large in our tests."], "caution": "Some of these results are doubtful; see the notes after them.", "values": {"has_imaginary_modes": false, "highest_frequency_cm-1": 429, "optical_frequencies_at_gamma_cm-1": [72, 73, 78, 81, 81, 113, 113, 126, 139, 160, 163, 164, 176, 186, 190, 198, 203, 224, 226, 268, 276, 312, 399, 408], "frequencies_at_zone_boundary_cm-1": {"q = (0, 0, 1)": [42, 42, 43, 44, 56, 58, 97, 98, 106, 107, 124, 142, 162, 164, 165, 174, 186, 190, 198, 203, 225, 231, 268, 276, 319, 399, 408], "q = (1/2, 0, 1/2)": [61, 66, 76, 77, 87, 89, 100, 112, 120, 124, 146, 147, 149, 174, 178, 178, 194, 194, 207, 209, 230, 255, 260, 293, 310, 369, 371], "q = (1/2, 1/2, 0)": [74, 75, 92, 92, 96, 102, 106, 115, 122, 129, 140, 142, 153, 153, 156, 174, 191, 195, 195, 215, 216, 235, 238, 263, 267, 408, 429]}, "dispersion_cm-1": {"(ζ, 0, 0)": {"ζ = 0": [0, 0, 0, 72, 73, 78, 81, 81, 113, 113, 126, 139, 160, 163, 164, 176, 186, 190, 198, 203, 224, 226, 268, 276, 312, 399, 408], "ζ = 1/2*": [61, 74, 76, 77, 78, 92, 101, 112, 121, 127, 144, 147, 147, 174, 180, 181, 190, 190, 208, 210, 224, 256, 262, 297, 312, 367, 384], "ζ = 1": [42, 42, 43, 44, 56, 58, 97, 98, 106, 107, 124, 142, 162, 164, 165, 174, 186, 190, 198, 203, 225, 231, 268, 276, 319, 399, 408]}, "(ζ, ζ, 0)": {"ζ = 0": [0, 0, 0, 72, 73, 78, 81, 81, 113, 113, 126, 139, 160, 163, 164, 176, 186, 190, 198, 203, 224, 226, 268, 276, 312, 399, 408], "ζ = 1/4*": [48, 58, 71, 79, 88, 90, 92, 107, 122, 123, 136, 138, 152, 155, 184, 184, 196, 202, 202, 215, 216, 231, 270, 279, 313, 354, 412], "ζ = 1/2": [74, 75, 92, 92, 96, 102, 106, 115, 122, 129, 140, 142, 153, 153, 156, 174, 191, 195, 195, 215, 216, 235, 238, 263, 267, 408, 429]}, "(0, 0, ζ)": {"ζ = 0": [0, 0, 0, 72, 73, 78, 81, 81, 113, 113, 126, 139, 160, 163, 164, 176, 186, 190, 198, 203, 224, 226, 268, 276, 312, 399, 408], "ζ = 1/2*": [22, 22, 31, 61, 61, 73, 90, 91, 110, 111, 125, 141, 161, 163, 165, 175, 186, 190, 198, 203, 225, 228, 268, 276, 316, 399, 408], "ζ = 1": [42, 42, 43, 44, 56, 58, 97, 98, 106, 107, 124, 142, 162, 164, 165, 174, 186, 190, 198, 203, 225, 231, 268, 276, 319, 399, 408]}}, "density_of_states": {"bin_width_cm-1": 25, "percent_of_modes": [0, 2, 9, 12, 13, 9, 9, 13, 10, 5, 5, 4, 2, 0, 2, 2, 3, 0]}, "mean_frequency_cm-1": 175, "mean_frequency_by_element_cm-1": {"Sr": 120, "Mn": 170, "Sb": 119, "O": 293}, "debye_temperature_of_the_mean_frequency_K": 335, "widest_gap_cm-1": 7, "branch_groups": [{"branches": 25, "range_cm-1": [0, 334], "kinetic_energy_percent": {"Mn": 36, "Sb": 24, "Sr": 24, "O": 16}}, {"branches": 2, "range_cm-1": [341, 429], "kinetic_energy_percent": {"O": 96}}], "zero_point_energy_meV_per_atom": 32.5, "vibrational_free_energy_meV_per_atom": {"50 K": 32, "100 K": 28, "200 K": 9, "298 K": -21, "600 K": -155, "1000 K": -392}, "vibrational_entropy_J_per_K_mol_atoms": {"50 K": 3.7, "100 K": 11.6, "200 K": 24.6, "298 K": 33.6, "600 K": 50.3, "1000 K": 62.9}, "isochoric_heat_capacity_J_per_K_mol_atoms": {"50 K": 7.4, "100 K": 15.5, "200 K": 21.5, "298 K": 23.2, "600 K": 24.5, "1000 K": 24.8}, "isochoric_specific_heat_at_298_K_J_per_g_K": 0.34, "mean_on_site_force_constant_N_per_m": {"Sr": 83, "Mn": 106, "Sb": 122, "O": 87}, "rms_displacement_along_one_axis_at_298_K_Å": {"Sr": 0.096, "Mn": 0.098, "Sb": 0.091, "O": 0.1}, "rms_displacement_along_one_axis_at_0_K_Å": {"Sr": 0.043, "Mn": 0.047, "Sb": 0.038, "O": 0.064}, "rms_displacement_by_axis_at_298_K_Å": {"Sr": {"c": 0.095, "perpendicular to c": 0.096}, "Mn": {"c": 0.111, "perpendicular to c": 0.09}, "Sb": {"c": 0.09, "perpendicular to c": 0.091}, "O": {"c": 0.109, "perpendicular to c": 0.095}}}, "structure": {"cell": {"a": 4.228, "c": 20.055}, "sites": [["Sr", "4e", 0, 0, 0.4199], ["Mn", "2a", 0, 0, 0], ["Mn", "4d", 0, 0.5, 0.25], ["Sb", "4e", 0, 0, 0.1648], ["O", "4c", 0, 0.5, 0]], "relaxed_in": "r²SCAN", "starting_structure": "a calculated one from the Materials Project"}, "ground_state": {"method": "r²SCAN", "program": "dft", "energy_above_hull_meV_per_atom": 0, "magnetic_order": "antiferromagnetic"}, "notes_on_the_results": {"notes": ["The zone's boundary is listed only where a wave doubles the cell. The softest mode there has 58% of its kinetic energy on Sb, 30% on Mn and 12% on Sr, and moves the atoms mostly perpendicular to c.", "It's calculated as a metal, without LO–TO splitting, so if the real crystal has a gap, the top of each band of modes may be too low.", "The forces are those of its calculated antiferromagnetic order at 0 K.", "The remaining notes are on the crystal's structure and ground state.", "In its magnetic order, a distortion strains the crystal by up to 0.3% and shifts atoms by up to 0.01 Å, which is averaged out in the structure that is given."]}, "run_times": {"this_property": ["r²SCAN single point, 47 runs (spin-polarised): from 25 s (18 atoms, 192 k-points) to 3.1 min (36 atoms, 96 k-points) on 16 vCPUs (AMD EPYC), summing to 90 min.", "phonopy, phonon spectrum and thermal properties from given force constants (9 atoms): 2 s on 4 vCPUs (AMD EPYC).", "phonopy, phonon density of states from given force constants (9 atoms): 2 s on 4 vCPUs (AMD EPYC).", "phonopy, phonon dispersion from given force constants (9 atoms): 2 s on 4 vCPUs (AMD EPYC).", "Together these used 24 vCPU-hours."]}}